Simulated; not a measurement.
{"formula": "Ag2In2SeS3", "space_group": "C2", "property": "point defect", "of": {"defect": "S vacancy", "site": ["S", "2b", 0, 0.2502, 0.5]}, "method": {"name": "DD-RSH-CAM supercell at one k-point, with the atoms held where r²SCAN+rVV10 left them after a search in PBEsol, and corrected for its size", "program": "VASP 6.6.1, with our DFT code for the band gap and the permittivities, and pydefect 0.10.1 for the correction", "known_error": "Seven anion vacancies' levels were 0.2 eV from measured ones on average."}, "notes": ["Charges from +2 to −2 were calculated, in a supercell of 48 atoms whose images lie 10.9 Å apart. There, at one mean-value k-point, away from Γ, VASP relaxed 14 defect structures with PBEsol, and then, with r²SCAN+rVV10, the best at each charge that the defect held. A relaxation stops, often at its first step in the second functional, once it is predicted to gain under 4 meV more in the first or 8 meV in the second, and that gain is counted. One that runs out of steps may have up to 50 meV left. The size correction (after Kumagai and Oba) uses a static permittivity of 9.8 to 10.5 by axis. Of two sites it is on the one that is lowest at a charge of +2, by 0.07 eV in PBEsol. Its other charges were started only there, and on another site its levels may differ.", "The remaining notes are on the crystal's structure and ground state.", "r²SCAN+rVV10 puts Cu's and Ag's filled d levels too high, so such a compound's gap is typically 0.6 to 1.1 eV too narrow, and can close."], "values": {"host_band_gap_eV": 1.78, "stable_charges": [2, 0], "further_charges_may_be_stable": true, "transition_levels": [{"charges": "+2/0", "above_valence_band_eV": 0.6, "below_conduction_band_eV": 1.18}]}, "structure": {"cell": {"a": 12.827, "b": 5.879, "c": 5.974, "beta": 117.4}, "sites": [["Ag", "4c", 0.1346, 0, 0.8647], ["In", "4c", 0.1251, 0.4866, 0.377], ["Se", "2a", 0, 0.7459, 0], ["S", "2b", 0, 0.2502, 0.5], ["S", "4c", 0.2479, 0.2338, 0.2631]], "relaxed_in": "r²SCAN+rVV10", "starting_structure": "a calculated one from the Open Quantum Materials Database"}, "ground_state": {"method": "r²SCAN+rVV10", "program": "our DFT code", "energy_above_hull_meV_per_atom": 7, "magnetic_order": "none"}, "notes_on_the_results": {"notes": ["VASP then ran DD-RSH-CAM on five of the defect's structures and on the perfect cell, with the atoms held. Those are the states that were stable in r²SCAN or might become so, and the hybrid hasn't tested any other charge. The valence-band top is the perfect cell's highest level, moved by r²SCAN's step from its k-point to the true top, and the gap of 1.8 eV is DD-RSH-CAM's by our DFT code. DD-RSH-CAM's share of exact exchange falls from 100% at short range to 14% at long range, which is the inverse of the crystal's electronic permittivity, and is half way between at 0.4 Å.", "As the Fermi level rises through the gap, the defect's charge goes from +2 to 0. (+2/0) lies 0.60 eV above the valence-band top and 1.18 eV below the conduction-band bottom. It takes more than one electron at once, and there the charge +1 lies at most 0.60 eV higher (which is what a free hole adds to the charge of 0), so the size of any negative U isn't known. No negative state was found to be stable in the gap (though the crossing (0/−1) lies only 0.06 eV inside the conduction band).", "Counting from the valence-band top, the study from r²SCAN+rVV10's energies, in HSE06's gap of 1.3 eV, has (+2/0) at 0.19 eV. That puts (+2/0) 1.15 eV below HSE06's conduction-band bottom.", "At a charge of +2, its 2 nearest In (at first 2.48 Å away) move about 0.9 Å outwards, and its 2 nearest Ag (at first 2.54 Å away) move about 0.75 Å outwards. At a charge of 0, its 2 nearest In (at first 2.48 Å away) move about 0.45 Å inwards, and its 2 nearest Ag (at first 2.54 Å away) move about 0.8 Å inwards."]}, "run_times": {"this_property": ["Our DFT code, r²SCAN DFPT permittivity and Born charges with their ground state (8 atoms, 200 k-points, further k-points of its own for the field's response): 87 s on 16 vCPUs (AMD EPYC).", "Our DFT code, RPA@r²SCAN dielectric matrix at one q-point with its ground state (8 atoms, 4 k-points, 834 empty bands, 150 eV screening cutoff): 19 s on 16 vCPUs (AMD EPYC).", "Our DFT code, DD-RSH-CAM single point (8 atoms, 75 k-points): 96 s on 16 vCPUs (AMD EPYC).", "Our DFT code, DD-RSH-CAM's screened stand-in single point with band energies (8 atoms, 75 k-points, bands at 1 k-point): 1.9 min on 16 vCPUs (AMD EPYC).", "Our DFT code, r²SCAN single point, 2 runs (8 atoms): 11 s (48 k-points) and 28 s (200 k-points) on 4 vCPUs (AMD EPYC).", "Our DFT code, r²SCAN single point with band energies (8 atoms, 128 k-points, bands at 194 k-points): 14 s on 16 vCPUs (AMD EPYC).", "Our DFT code, r²SCAN single point with band energies, 2 runs (8 atoms): 16 s (128 k-points, bands at 5 k-points) and 19 s (5×5×5 k-mesh, bands at 4 k-points) on 4 vCPUs (AMD EPYC).", "Our DFT code, HSE06 single point with band energies (8 atoms, 75 k-points, bands at 1 k-point): 1.7 min on 16 vCPUs (AMD EPYC).", "Our DFT code, r²SCAN DFPT Γ-point phonons, permittivity and Born charges with their ground state (8 atoms, 200 k-points, further k-points of its own for the field's response): 1.9 min on 16 vCPUs (AMD EPYC).", "pydefect, finite-size charge corrections, 20 runs: 1 to 3 s each on 4 vCPUs, summing to 47 s.", "Its runs, timed or not, include those on the perfect crystal, and the semilocal search for the defect's structures."]}}